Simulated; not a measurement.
{"formula": "Hf3Pd2CuZn3", "space_group": "P-62m", "property": "electric field gradients and quadrupole couplings", "method": {"name": "r²SCAN", "program": "our DFT code", "known_error": "In our tests on 74 crystals, 83 quadrupole couplings of various elements lay typically 10% from the measured ones, and within 25% four times in five, though small ones can be far off."}, "notes": ["The gradients are for atoms at rest. Vzz is the tensor's principal value of largest size. A coupling is the size of eQVzz/h, for the isotope's tabulated quadrupole moment Q (Stone, IAEA, INDC(NDS)-0833, 2021).", "Spin–orbit coupling is left out, which can move the gradients at and beside Hf. In our tests it moved some heavy elements' by next to nothing, and Bi's in Bi₂Se₃ by over half.", "The gradient at Pd is what is left of large parts that cancel. In our repeats of gradients over 0.3 × 10²¹ V/m² that passed our other checks, our DFT code's and VASP's sizes differed by over a quarter at 3 of 36 sites of Pd and 12 of 55 of Pt."], "caution": "Some of these results are doubtful; see the notes after them.", "values": {"sites": {"Hf": {"Vzz_1e21_V_per_m2": 11.6, "asymmetry": 0.14, "isotope": "177Hf", "quadrupole_coupling_size_MHz": 944, "highest_NQR_line_MHz": 202}, "Pd": {"Vzz_1e21_V_per_m2": 13.4, "asymmetry": 0.0, "isotope": "105Pd", "quadrupole_coupling_size_MHz": 214, "highest_NQR_line_MHz": 64.3}, "Cu": {"Vzz_1e21_V_per_m2": 1.73, "asymmetry": 0.0, "Vzz_axis": "along c", "isotope": "63Cu", "quadrupole_coupling_size_MHz": 9.19, "highest_NQR_line_MHz": 4.59}, "Zn": {"Vzz_1e21_V_per_m2": -2.78, "asymmetry": 0.45, "isotope": "67Zn", "quadrupole_coupling_size_MHz": 8.21, "highest_NQR_line_MHz": 2.37}}}, "structure": {"cell": {"a": 7.123, "c": 3.377}, "sites": [["Hf", "3f", 0.4002, 0, 0], ["Pd", "2d", "1/3", "2/3", 0.5], ["Cu", "1a", 0, 0, 0], ["Zn", "3g", 0.7433, 0, 0.5]], "relaxed_in": "r²SCAN", "starting_structure": "a calculated one from the Alexandria database"}, "ground_state": {"method": "r²SCAN", "program": "our DFT code", "energy_above_hull_meV_per_atom": 9, "magnetic_order": "none"}, "notes_on_the_results": {"notes": ["By Löwdin's projections, Cu's d orbitals hold 9.74 electrons, and dxy + dx²−y² − (dxz + dyz)/2 − dz² is −0.04, with z along the axis of Vzz. These counts move charge from anions to cations, so they compare only between sites with like neighbours, and to about 0.03 electron. A positive imbalance makes Vzz more positive, but uneven p orbitals, which aren't counted, often outweigh it.", "At Hf, Pd and Zn, a coarser mesh of k-points may change the gradient by up to a quarter, or by 0.04 × 10²¹ V/m² where it is small."]}, "run_times": {"this_property": ["Our DFT code, r²SCAN single point with electric field gradients (9 atoms, 3,456 k-points): 64 s on 16 vCPUs (Intel Xeon).", "Our DFT code, r²SCAN single point with electric field gradients (9 atoms, 1,539 k-points): 2.3 min on 4 vCPUs (Intel Xeon).", "Our DFT code, r²SCAN single point (9 atoms, 735 k-points): 95 s on 4 vCPUs (Intel Xeon).", "Together these used 32 vCPU-minutes."]}}